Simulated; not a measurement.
{"series": "XPS lines: the N vacancy in a stack of Si₄O₅N₂ on Si(001), by its depth at interface 2, Si(001) under Si₄O₅N₂", "what_changes": "its depth. The atom with the hole differs too, as each member says", "about": "These values are gathered from the members' own records, and the series may have further members that aren't given here. A pair of members is compared in the methods that have both. The methods disagree on it if two put it in opposite orders, each by more than any stated margin, and it's otherwise too close to tell if one is within that margin. Signs are counted likewise. A percentage is null where the mean size is within the margin. Agreement between methods doesn't show that they're right.", "quantities": [{"quantity": "the change that the defect makes in an atom's O 1s binding energy, in eV, with the defect in charge +1", "methods_and_checks": ["XPS binding energies by ΔSCF in VASP 6.6.1, with plane waves to 420 eV and PAW potentials, in the screened hybrid HSE06, the meta-GGA r²SCAN and the GGA PBEsol, each self-consistent. A binding energy is the total energy with one core electron taken from one atom, less the ground state's, with the atoms held. The valence electrons relax about the hole. The hole is spherical and has no spin, and the other core electrons are frozen, so there are no multiplets, spin–orbit splittings, satellites or widths. The structures were relaxed beforehand in our DFT code's HSE06. The runs have the one k-point (¼, ¼, ¼). The electron leaves the cell, and the hole's periodic images are removed by this study's own solution of Komsa and Pasquarello's model, with the layers' calculated optical permittivities. That leaves a lone hole at its nearest interface, with the thick layer on each side going on for ever, and with any layer of under 8.5 Å between them as it is. No layer has free carriers. The defect has the lowest form that a search found near its site, from starts that were built by rule or proposed by learned potentials. It's named as it was built, and its bonds show what it became. Only a few of the added and near atoms have a hole. Most near ones were picked for a bond to an added atom or for the largest change of their potential in our DFT code, so they aren't typical. Each charge has the spin that a search for lower electronic states found in our DFT code, and keeps it with the hole. Of the charges that stayed at the defect, those given are up to three that HSE06 has lowest as the Fermi level crosses the gap of Si, with the one at its top, and the neutral one of a bare O vacancy. None under −4 was tried, and those over +4 only for some impurities and added protons. The defect's own images are removed by that model too, with static permittivities, and its cell is lined up with the clean stack at the far atoms. Each binding energy is calculated as a difference from the same line in a gas, and put on an absolute scale by the measured O 1s at 539.9 eV in H₂O (as given in Huang, J. Chem. Theory Comput., 20, 7990, 2024). A shift uses no measured value. The valence edge of Si is its bulk's, at the layer's middle in the clean stack, in each functional's own bands, and a crystal's includes spin–orbit coupling. Its distance from this cell's last filled level is our DFT code's, with r²SCAN's for PBEsol. A measurement from the Fermi level is higher by that level's height over the edge. Against measurements, this study's HSE06 values (r²SCAN's at metals) were off on average by 0.32 eV (28.4%) in 55 shifts of atoms at interfaces or defects (with the right sign in 50 of the 51 of 0.3 eV or more), 0.33 eV (12.1%) in 16 shifts between layers (with the right sign in 16 of the 16 of 0.3 eV or more) and 0.42 eV (42% of a typical shift of 1 eV) in 38 lines counted from another element's or from a metal's Fermi level. Our marks are 25% with nine right signs in ten for each of the first two groups, and 0.5 eV for the third. By those, the first misses. Without GeO₂'s values, whose miss led us to change Ge's PAW file, the first group was 0.29 eV (26.6%) off, and the first misses. 49 more measured values have no calculated one. A measured peak's assignment to a bonding is itself often inferred, and some were measured on another shell, as Ga's and Ge's 3d. Of the shifts in the first two groups, O's 12 were 0.50 eV (32.1%) off. As a test of the frozen core, HSE06's shifts between gas molecules were set against all-electron ΔSCF in PySCF: O 1s was, on average over 15 shifts, 0.02 eV (1%) off. Each value is one atom's, in one small model, and atoms of one bonding differ by a few tenths of an eV in a glass. The core is frozen but for the hole."], "members": [{"member": "a vacancy of N (built at N138), 3.7 Å into the amorphous Si₄O₅N₂ from interface 2: O195, 0.2 Å from the defect's centre, with bonds to three Si", "note": "With the defect in charge +1, a neighbouring O has moved into the vacant site; O195 lies 2.4 Å from its own site in the clean stack; O195 has moved onto the site of N138.", "HSE06": 3.33, "r²SCAN": 3.28, "PBEsol": 3.1}, {"member": "a vacancy of N (built at N141), 3.0 Å into the amorphous Si₄O₅N₂ from interface 2: O234, 0.1 Å from the defect's centre, with bonds to three Si", "note": "With the defect in charge +1, a neighbouring O has moved into the vacant site; O234 lies 2.6 Å from its own site in the clean stack; O234 has moved onto the site of N141.", "HSE06": 3.09, "r²SCAN": 3.05, "PBEsol": 2.91}, {"member": "a vacancy of N (built at N123), 1.9 Å into the amorphous Si₄O₅N₂ from interface 2: O235, 0.2 Å from the defect's centre, with bonds to three Si", "note": "With the defect in charge +1, a neighbouring O has moved into the vacant site; O235 lies 2.6 Å from its own site in the clean stack; O235 has moved onto the site of N123.", "HSE06": 1.99, "r²SCAN": 1.95, "PBEsol": 1.83}, {"member": "a vacancy of N (built at N137), 1.0 Å into the amorphous Si₄O₅N₂ from interface 2: O230, 0.3 Å from the defect's centre, with bonds to two Si", "note": "With the defect in charge +1, a neighbouring O has moved into the vacant site; O230 lies 2.9 Å from its own site in the clean stack; O230 has moved onto the site of N137.", "HSE06": 1.39, "r²SCAN": 1.28, "PBEsol": 1.22}], "agreement": {"margin": 0.1, "all methods": {"on_each_member's_sign": {"agree": 4, "disagree": 0}, "on_each_pair's_order": {"agree": 6, "disagree": 0}}, "r²SCAN against HSE06": {"on_each_member's_sign": {"agree": 4, "disagree": 0}, "on_each_pair's_order": {"agree": 6, "disagree": 0}, "mean_difference": -0.06, "mean_absolute_difference_as_percent_of_the_mean_size": 2.4, "mean_absolute_difference_in_changes_between_members_as_percent_of_their_mean_size": 3.2}, "PBEsol against HSE06": {"on_each_member's_sign": {"agree": 4, "disagree": 0}, "on_each_pair's_order": {"agree": 6, "disagree": 0}, "mean_difference": -0.185, "mean_absolute_difference_as_percent_of_the_mean_size": 7.6, "mean_absolute_difference_in_changes_between_members_as_percent_of_their_mean_size": 3.2}}}, {"quantity": "the change that the defect makes in an atom's Si 2p binding energy, in eV, with the defect in charge +1", "methods_and_checks": ["XPS binding energies by ΔSCF in VASP 6.6.1, with plane waves to 420 eV and PAW potentials, in the screened hybrid HSE06, the meta-GGA r²SCAN and the GGA PBEsol, each self-consistent. A binding energy is the total energy with one core electron taken from one atom, less the ground state's, with the atoms held. The valence electrons relax about the hole. The hole is spherical and has no spin, and the other core electrons are frozen, so there are no multiplets, spin–orbit splittings, satellites or widths. The structures were relaxed beforehand in our DFT code's HSE06. The runs have the one k-point (¼, ¼, ¼). The electron leaves the cell, and the hole's periodic images are removed by this study's own solution of Komsa and Pasquarello's model, with the layers' calculated optical permittivities. That leaves a lone hole at its nearest interface, with the thick layer on each side going on for ever, and with any layer of under 8.5 Å between them as it is. No layer has free carriers. The defect has the lowest form that a search found near its site, from starts that were built by rule or proposed by learned potentials. It's named as it was built, and its bonds show what it became. Only a few of the added and near atoms have a hole. Most near ones were picked for a bond to an added atom or for the largest change of their potential in our DFT code, so they aren't typical. Each charge has the spin that a search for lower electronic states found in our DFT code, and keeps it with the hole. Of the charges that stayed at the defect, those given are up to three that HSE06 has lowest as the Fermi level crosses the gap of Si, with the one at its top, and the neutral one of a bare O vacancy. None under −4 was tried, and those over +4 only for some impurities and added protons. The defect's own images are removed by that model too, with static permittivities, and its cell is lined up with the clean stack at the far atoms. Each binding energy is calculated as a difference from the same line in a gas, and put on an absolute scale by the measured Si 2p at 107.3 eV in SiH₄ (as given in Ozaki, arXiv:1607.05544, 2016). A shift uses no measured value. The valence edge of Si is its bulk's, at the layer's middle in the clean stack, in each functional's own bands, and a crystal's includes spin–orbit coupling. Its distance from this cell's last filled level is our DFT code's, with r²SCAN's for PBEsol. A measurement from the Fermi level is higher by that level's height over the edge. Against measurements, this study's HSE06 values (r²SCAN's at metals) were off on average by 0.32 eV (28.4%) in 55 shifts of atoms at interfaces or defects (with the right sign in 50 of the 51 of 0.3 eV or more), 0.33 eV (12.1%) in 16 shifts between layers (with the right sign in 16 of the 16 of 0.3 eV or more) and 0.42 eV (42% of a typical shift of 1 eV) in 38 lines counted from another element's or from a metal's Fermi level. Our marks are 25% with nine right signs in ten for each of the first two groups, and 0.5 eV for the third. By those, the first misses. Without GeO₂'s values, whose miss led us to change Ge's PAW file, the first group was 0.29 eV (26.6%) off, and the first misses. 49 more measured values have no calculated one. A measured peak's assignment to a bonding is itself often inferred, and some were measured on another shell, as Ga's and Ge's 3d. Of the shifts in the first two groups, Si's 36 were 0.20 eV (10.8%) off. As a test of the frozen core, HSE06's shifts between gas molecules were set against all-electron ΔSCF in PySCF: Si 2p was, on average over 5 shifts, 0.26 eV (12%) too large. Each value is one atom's, in one small model, and atoms of one bonding differ by a few tenths of an eV in a glass. The core is frozen but for the hole."], "members": [{"member": "a vacancy of N (built at N138), 3.7 Å into the amorphous Si₄O₅N₂ from interface 2: Si155, 1.7 Å from the defect's centre, with bonds to four O", "note": "With the defect in charge +1, a neighbouring O has moved into the vacant site; O195 lies 2.4 Å from its own site in the clean stack; O195 has moved onto the site of N138.", "HSE06": 1.77, "r²SCAN": 1.7, "PBEsol": 1.61}, {"member": "a vacancy of N (built at N138), 3.7 Å into the amorphous Si₄O₅N₂ from interface 2: Si164, 1.7 Å from the defect's centre, with bonds to four O", "note": "With the defect in charge +1, a neighbouring O has moved into the vacant site; O195 lies 2.4 Å from its own site in the clean stack; O195 has moved onto the site of N138.", "HSE06": 1.74, "r²SCAN": 1.71, "PBEsol": 1.58}, {"member": "a vacancy of N (built at N141), 3.0 Å into the amorphous Si₄O₅N₂ from interface 2: Si170, 1.8 Å from the defect's centre, with bonds to four O", "note": "With the defect in charge +1, a neighbouring O has moved into the vacant site; O234 lies 2.6 Å from its own site in the clean stack; O234 has moved onto the site of N141.", "HSE06": 1.69, "r²SCAN": 1.66, "PBEsol": 1.55}, {"member": "a vacancy of N (built at N141), 3.0 Å into the amorphous Si₄O₅N₂ from interface 2: Si184, 1.8 Å from the defect's centre, with bonds to three O and one N", "note": "With the defect in charge +1, a neighbouring O has moved into the vacant site; O234 lies 2.6 Å from its own site in the clean stack; O234 has moved onto the site of N141.", "HSE06": 1.56, "r²SCAN": 1.53, "PBEsol": 1.42}, {"member": "a vacancy of N (built at N123), 1.9 Å into the amorphous Si₄O₅N₂ from interface 2: Si162, 1.7 Å from the defect's centre, with bonds to three O and one Si", "note": "With the defect in charge +1, a neighbouring O has moved into the vacant site; O235 lies 2.6 Å from its own site in the clean stack; O235 has moved onto the site of N123.", "HSE06": 1.44, "r²SCAN": 1.4, "PBEsol": 1.29}, {"member": "a vacancy of N (built at N123), 1.9 Å into the amorphous Si₄O₅N₂ from interface 2: Si172, 1.8 Å from the defect's centre, with bonds to three O and one N", "note": "With the defect in charge +1, a neighbouring O has moved into the vacant site; O235 lies 2.6 Å from its own site in the clean stack; O235 has moved onto the site of N123.", "HSE06": 1.5, "r²SCAN": 1.47, "PBEsol": 1.36}, {"member": "a vacancy of N (built at N137), 1.0 Å into the amorphous Si₄O₅N₂ from interface 2: Si12, 3.7 Å from the defect's centre, with bonds to three Si and one O", "note": "With the defect in charge +1, a neighbouring O has moved into the vacant site; O230 lies 2.9 Å from its own site in the clean stack; O230 has moved onto the site of N137.", "HSE06": 0.54, "r²SCAN": 0.5, "PBEsol": 0.41}], "agreement": {"margin": 0.1, "all methods": {"on_each_member's_sign": {"agree": 7, "disagree": 0}, "on_each_pair's_order": {"agree": 16, "disagree": 0, "too_close_to_tell": 5}}, "r²SCAN against HSE06": {"on_each_member's_sign": {"agree": 7, "disagree": 0}, "on_each_pair's_order": {"agree": 16, "disagree": 0, "too_close_to_tell": 5}, "mean_difference": -0.0386, "mean_absolute_difference_as_percent_of_the_mean_size": 2.6, "mean_absolute_difference_in_changes_between_members_as_percent_of_their_mean_size": 3.3}, "PBEsol against HSE06": {"on_each_member's_sign": {"agree": 7, "disagree": 0}, "on_each_pair's_order": {"agree": 16, "disagree": 0, "too_close_to_tell": 5}, "mean_difference": -0.146, "mean_absolute_difference_as_percent_of_the_mean_size": 10.0, "mean_absolute_difference_in_changes_between_members_as_percent_of_their_mean_size": 3.1}}}, {"quantity": "the change that the defect makes in an atom's O 1s binding energy, in eV, with the defect in charge 0", "methods_and_checks": ["XPS binding energies by ΔSCF in VASP 6.6.1, with plane waves to 420 eV and PAW potentials, in the screened hybrid HSE06, the meta-GGA r²SCAN and the GGA PBEsol, each self-consistent. A binding energy is the total energy with one core electron taken from one atom, less the ground state's, with the atoms held. The valence electrons relax about the hole. The hole is spherical and has no spin, and the other core electrons are frozen, so there are no multiplets, spin–orbit splittings, satellites or widths. The structures were relaxed beforehand in our DFT code's HSE06. The runs have the one k-point (¼, ¼, ¼). The electron leaves the cell, and the hole's periodic images are removed by this study's own solution of Komsa and Pasquarello's model, with the layers' calculated optical permittivities. That leaves a lone hole at its nearest interface, with the thick layer on each side going on for ever, and with any layer of under 8.5 Å between them as it is. No layer has free carriers. The defect has the lowest form that a search found near its site, from starts that were built by rule or proposed by learned potentials. It's named as it was built, and its bonds show what it became. Only a few of the added and near atoms have a hole. Most near ones were picked for a bond to an added atom or for the largest change of their potential in our DFT code, so they aren't typical. Each charge has the spin that a search for lower electronic states found in our DFT code, and keeps it with the hole. Of the charges that stayed at the defect, those given are up to three that HSE06 has lowest as the Fermi level crosses the gap of Si, with the one at its top, and the neutral one of a bare O vacancy. None under −4 was tried, and those over +4 only for some impurities and added protons. The defect's own images are removed by that model too, with static permittivities, and its cell is lined up with the clean stack at the far atoms. Each binding energy is calculated as a difference from the same line in a gas, and put on an absolute scale by the measured O 1s at 539.9 eV in H₂O (as given in Huang, J. Chem. Theory Comput., 20, 7990, 2024). A shift uses no measured value. The valence edge of Si is its bulk's, at the layer's middle in the clean stack, in each functional's own bands, and a crystal's includes spin–orbit coupling. Its distance from this cell's last filled level is our DFT code's, with r²SCAN's for PBEsol. A measurement from the Fermi level is higher by that level's height over the edge. Against measurements, this study's HSE06 values (r²SCAN's at metals) were off on average by 0.32 eV (28.4%) in 55 shifts of atoms at interfaces or defects (with the right sign in 50 of the 51 of 0.3 eV or more), 0.33 eV (12.1%) in 16 shifts between layers (with the right sign in 16 of the 16 of 0.3 eV or more) and 0.42 eV (42% of a typical shift of 1 eV) in 38 lines counted from another element's or from a metal's Fermi level. Our marks are 25% with nine right signs in ten for each of the first two groups, and 0.5 eV for the third. By those, the first misses. Without GeO₂'s values, whose miss led us to change Ge's PAW file, the first group was 0.29 eV (26.6%) off, and the first misses. 49 more measured values have no calculated one. A measured peak's assignment to a bonding is itself often inferred, and some were measured on another shell, as Ga's and Ge's 3d. Of the shifts in the first two groups, O's 12 were 0.50 eV (32.1%) off. As a test of the frozen core, HSE06's shifts between gas molecules were set against all-electron ΔSCF in PySCF: O 1s was, on average over 15 shifts, 0.02 eV (1%) off. Each value is one atom's, in one small model, and atoms of one bonding differ by a few tenths of an eV in a glass. The core is frozen but for the hole."], "members": [{"member": "a vacancy of N (built at N141), 3.0 Å into the amorphous Si₄O₅N₂ from interface 2: O234, 0.2 Å from the defect's centre, with bonds to two Si", "note": "With the defect in charge 0, a neighbouring O has moved into the vacant site; O234 lies 2.8 Å from its own site in the clean stack; Si184 lies 1.3 Å from its own site in the clean stack; O234 has moved onto the site of N141.", "HSE06": 0.24, "r²SCAN": 0.25, "PBEsol": 0.25}, {"member": "a vacancy of N (built at N137), 1.0 Å into the amorphous Si₄O₅N₂ from interface 2: O230, 0.4 Å from the defect's centre, with bonds to two Si", "note": "With the defect in charge 0, a neighbouring O has moved into the vacant site; O230 lies 3.0 Å from its own site in the clean stack; O230 has moved onto the site of N137.", "HSE06": 0.88, "r²SCAN": 0.85, "PBEsol": 0.85}], "agreement": {"margin": 0.1, "all methods": {"on_each_member's_sign": {"agree": 2, "disagree": 0}, "on_each_pair's_order": {"agree": 1, "disagree": 0}}, "r²SCAN against HSE06": {"on_each_member's_sign": {"agree": 2, "disagree": 0}, "on_each_pair's_order": {"agree": 1, "disagree": 0}, "mean_difference": -0.01, "mean_absolute_difference_as_percent_of_the_mean_size": 3.6, "mean_absolute_difference_in_changes_between_members_as_percent_of_their_mean_size": 6.3}, "PBEsol against HSE06": {"on_each_member's_sign": {"agree": 2, "disagree": 0}, "on_each_pair's_order": {"agree": 1, "disagree": 0}, "mean_difference": -0.01, "mean_absolute_difference_as_percent_of_the_mean_size": 3.6, "mean_absolute_difference_in_changes_between_members_as_percent_of_their_mean_size": 6.3}}}, {"quantity": "the change that the defect makes in an atom's Si 2p binding energy, in eV, with the defect in charge 0", "methods_and_checks": ["XPS binding energies by ΔSCF in VASP 6.6.1, with plane waves to 420 eV and PAW potentials, in the screened hybrid HSE06, the meta-GGA r²SCAN and the GGA PBEsol, each self-consistent. A binding energy is the total energy with one core electron taken from one atom, less the ground state's, with the atoms held. The valence electrons relax about the hole. The hole is spherical and has no spin, and the other core electrons are frozen, so there are no multiplets, spin–orbit splittings, satellites or widths. The structures were relaxed beforehand in our DFT code's HSE06. The runs have the one k-point (¼, ¼, ¼). The electron leaves the cell, and the hole's periodic images are removed by this study's own solution of Komsa and Pasquarello's model, with the layers' calculated optical permittivities. That leaves a lone hole at its nearest interface, with the thick layer on each side going on for ever, and with any layer of under 8.5 Å between them as it is. No layer has free carriers. The defect has the lowest form that a search found near its site, from starts that were built by rule or proposed by learned potentials. It's named as it was built, and its bonds show what it became. Only a few of the added and near atoms have a hole. Most near ones were picked for a bond to an added atom or for the largest change of their potential in our DFT code, so they aren't typical. Each charge has the spin that a search for lower electronic states found in our DFT code, and keeps it with the hole. Of the charges that stayed at the defect, those given are up to three that HSE06 has lowest as the Fermi level crosses the gap of Si, with the one at its top, and the neutral one of a bare O vacancy. None under −4 was tried, and those over +4 only for some impurities and added protons. The defect's own images are removed by that model too, with static permittivities, and its cell is lined up with the clean stack at the far atoms. Each binding energy is calculated as a difference from the same line in a gas, and put on an absolute scale by the measured Si 2p at 107.3 eV in SiH₄ (as given in Ozaki, arXiv:1607.05544, 2016). A shift uses no measured value. The valence edge of Si is its bulk's, at the layer's middle in the clean stack, in each functional's own bands, and a crystal's includes spin–orbit coupling. Its distance from this cell's last filled level is our DFT code's, with r²SCAN's for PBEsol. A measurement from the Fermi level is higher by that level's height over the edge. Against measurements, this study's HSE06 values (r²SCAN's at metals) were off on average by 0.32 eV (28.4%) in 55 shifts of atoms at interfaces or defects (with the right sign in 50 of the 51 of 0.3 eV or more), 0.33 eV (12.1%) in 16 shifts between layers (with the right sign in 16 of the 16 of 0.3 eV or more) and 0.42 eV (42% of a typical shift of 1 eV) in 38 lines counted from another element's or from a metal's Fermi level. Our marks are 25% with nine right signs in ten for each of the first two groups, and 0.5 eV for the third. By those, the first misses. Without GeO₂'s values, whose miss led us to change Ge's PAW file, the first group was 0.29 eV (26.6%) off, and the first misses. 49 more measured values have no calculated one. A measured peak's assignment to a bonding is itself often inferred, and some were measured on another shell, as Ga's and Ge's 3d. Of the shifts in the first two groups, Si's 36 were 0.20 eV (10.8%) off. As a test of the frozen core, HSE06's shifts between gas molecules were set against all-electron ΔSCF in PySCF: Si 2p was, on average over 5 shifts, 0.26 eV (12%) too large. Each value is one atom's, in one small model, and atoms of one bonding differ by a few tenths of an eV in a glass. The core is frozen but for the hole."], "members": [{"member": "a vacancy of N (built at N141), 3.0 Å into the amorphous Si₄O₅N₂ from interface 2: Si170, 1.8 Å from the defect's centre, with bonds to four O", "note": "With the defect in charge 0, a neighbouring O has moved into the vacant site; O234 lies 2.8 Å from its own site in the clean stack; Si184 lies 1.3 Å from its own site in the clean stack; O234 has moved onto the site of N141.", "HSE06": 0.15, "r²SCAN": 0.17, "PBEsol": 0.15}, {"member": "a vacancy of N (built at N141), 3.0 Å into the amorphous Si₄O₅N₂ from interface 2: Si184, 3.0 Å from the defect's centre, with bonds to three O and one N", "note": "With the defect in charge 0, a neighbouring O has moved into the vacant site; O234 lies 2.8 Å from its own site in the clean stack; Si184 lies 1.3 Å from its own site in the clean stack; O234 has moved onto the site of N141.", "HSE06": 0.41, "r²SCAN": 0.41, "PBEsol": 0.35}, {"member": "a vacancy of N (built at N137), 1.0 Å into the amorphous Si₄O₅N₂ from interface 2: Si12, 3.7 Å from the defect's centre, with bonds to three Si and one O", "note": "With the defect in charge 0, a neighbouring O has moved into the vacant site; O230 lies 3.0 Å from its own site in the clean stack; O230 has moved onto the site of N137.", "HSE06": -0.1, "r²SCAN": -0.08, "PBEsol": -0.08}], "agreement": {"margin": 0.1, "all methods": {"on_each_member's_sign": {"agree": 2, "disagree": 0, "too_close_to_tell": 1}, "on_each_pair's_order": {"agree": 3, "disagree": 0}}, "r²SCAN against HSE06": {"on_each_member's_sign": {"agree": 2, "disagree": 0, "too_close_to_tell": 1}, "on_each_pair's_order": {"agree": 3, "disagree": 0}, "mean_difference": 0.0133, "mean_absolute_difference_as_percent_of_the_mean_size": 6.1, "mean_absolute_difference_in_changes_between_members_as_percent_of_their_mean_size": 3.9}, "PBEsol against HSE06": {"on_each_member's_sign": {"agree": 2, "disagree": 0, "too_close_to_tell": 1}, "on_each_pair's_order": {"agree": 3, "disagree": 0}, "mean_difference": -0.0133, "mean_absolute_difference_as_percent_of_the_mean_size": 12.1, "mean_absolute_difference_in_changes_between_members_as_percent_of_their_mean_size": 15.7}}}]}